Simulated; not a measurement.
{"formula": "LiGaS2", "space_group": "Pna2_1", "property": "dielectric response", "method": {"name": "r²SCAN perturbation theory, at 0 K", "program": "dft", "known_error": "In our tests against measurements, in r²SCAN, electronic permittivities of main-group and closed-shell compounds were typically 4% too high (65 crystals), and static ones under 20 were 4% off (85, mostly measured at room temperature)."}, "notes": ["The indices and the reflectance, at normal incidence, hold well below the gap and above the vibrations, and the polarisability is by Clausius and Mossotti's relation. A single permittivity is a mean over directions, and the single index and the reflectance follow from the mean electronic permittivity. The principal indices are listed lowest first, and the birefringence is their spread.", "Tensors have x along a and y in the plane of a and b, and a Born tensor is that of the atom at its site's listed position, with a row for each direction of the field. An element's sites are numbered in the structure's order.", "The listed frequencies are harmonic, at Γ and transverse, with each degenerate set given once. Stability away from Γ wasn't calculated.", "The static permittivity is for a cell that keeps its shape, so it leaves out any part from a piezoelectric strain.", "The remaining notes are on the crystal's structure and ground state.", "The gap in r²SCAN is typically 20 to 30% too narrow, by our tests."], "caution": "Some of these results are doubtful; see the notes after them.", "values": {"static_permittivity": 7.28, "electronic_permittivity": 4.54, "ionic_permittivity": 2.74, "refractive_index": 2.13, "principal_refractive_indices": [2.104, 2.144, 2.145], "birefringence": 0.041, "reflectance_below_the_gap": 0.131, "electronic_polarisability_Å3_per_formula_unit": 10.4, "static_permittivity_tensor": [[7.45, 0, 0], [0, 6.86, 0], [0, 0, 7.53]], "electronic_permittivity_tensor": [[4.6, 0, 0], [0, 4.43, 0], [0, 0, 4.6]], "born_charges_e": [{"site": "Li", "mean": 1.03, "tensor": [[0.96, 0.15, 0.04], [-0.04, 1.08, 0.09], [-0.08, -0.1, 1.04]]}, {"site": "Ga", "mean": 2.61, "tensor": [[2.66, -0.47, -0.11], [0.27, 2.49, -0.45], [0.19, 0.4, 2.7]]}, {"site": "S1", "mean": -1.8, "tensor": [[-1.37, -0.07, 0.14], [-0.29, -1.82, 0.41], [0.14, 0.4, -2.23]]}, {"site": "S2", "mean": -1.84, "tensor": [[-2.25, 0.34, -0.09], [0.43, -1.76, -0.13], [-0.02, -0.12, -1.51]]}], "infrared_active_frequencies_cm-1": [82, 85, 122, 123, 126, 127, 148, 149, 157, 165, 192, 202, 278, 291, 307, 310, 315, 337, 339, 344, 350, 354, 354, 358, 359, 365, 365, 368, 370, 375, 375, 383, 385], "permittivity_that_each_adds": [0.0, 0.0, 0.0, 0.0, 0.01, 0.0, 0.21, 0.03, 0.15, 0.02, 0.03, 0.0, 0.0, 0.01, 0.09, 0.03, 0.06, 0.03, 0.03, 0.45, 0.47, 0.33, 0.22, 0.03, 0.0, 0.11, 0.13, 0.06, 0.0, 0.12, 0.0, 0.11, 0.0], "other_optical_frequencies_cm-1": [79, 101, 139, 162, 175, 270, 332, 345, 353, 363, 367, 401], "highest_polar_longitudinal_frequency_cm-1": 443}, "structure": {"cell": {"a": 6.532, "b": 7.87, "c": 6.244}, "sites": [["Li", "4a", 0.0854, 0.1224, 0], ["Ga", "4a", 0.0734, 0.626, 0.0037], ["S", "4a", 0.0663, 0.6163, 0.3699], ["S", "4a", 0.0944, 0.1363, 0.3892]], "relaxed_in": "r²SCAN", "starting_structure": "a measured one from the Crystallography Open Database"}, "ground_state": {"method": "r²SCAN", "program": "dft", "energy_above_hull_meV_per_atom": 0, "magnetic_order": "none"}, "notes_on_the_results": {"notes": ["The k-mesh may be coarse for the vibrations. It wasn't refined further, since a small error in their forces would change the static permittivity by under 4%.", "Of the 2.74 that the ions add to the mean permittivity, 0.47 comes from the vibration at 350 cm⁻¹ (kinetic energy 64% Li and 31% S), 0.45 from that at 344 cm⁻¹ (56% S, 27% Li and 17% Ga) and 0.33 from that at 354 cm⁻¹ (63% S, 23% Li and 14% Ga). The lowest vibration that adds 0.1 or more is at 148 cm⁻¹ (56% S and 34% Ga), and adds 0.21. The polar vibrations' mean frequency, weighted by what each adds and taken over inverse squares, is 270 cm⁻¹.", "The lowest optical vibration's kinetic energy is 51% Ga and 44% S, and the highest one's 57% Li and 38% S."]}, "run_times": {"this_property": ["r²SCAN DFPT Γ-point phonons, permittivity and Born charges with their ground state (16 atoms, 36 k-points, further k-points of its own for the field's response): 33 s on 16 vCPUs (AMD EPYC)."]}}